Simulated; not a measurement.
{"formula": "KBa2CrCl8", "space_group": "P-1", "property": "effective masses", "method": {"name": "r²SCAN+U+rVV10 without spin–orbit coupling or phonons, as the bare bands' conductivity masses, averaged over each edge's carriers at 300 K", "program": "The DFT code and BoltzTraP2 26.3.1"}, "notes": ["A carrier's mass is the harmonic mean over directions.", "The distance to the next band is the least at one k-point, among the states within 0.1 eV of the edge.", "The moments are held in their order, which a real crystal may have lost at 300 K. Another order, even of nearly the same energy, can halve or double a heavy mass.", "Values are capped at 50 mₑ. A heavier mass is only rough, and the interpolation's noise can make it far too light.", "These masses can depend strongly on the U, and with the same U two codes differed by a quarter in one of our tests. Real carriers in such a crystal may hop as small polarons, which are left out.", "The remaining notes are on the crystal's structure and ground state.", "In our tests on five chlorides and bromides, the gap in r²SCAN with a U was up to 1.5 eV too narrow.", "r²SCAN+U+rVV10 can choose the wrong magnetic order, or give one to a crystal that really has none."], "caution": "Some of these results are doubtful; see the notes after them.", "values": {"electron_mass_mₑ": "over 50", "electron_masses_by_direction_mₑ": {"at 17° from [1−11]": 34, "at 4° from [11−1]": "over 50", "at 16° from b": "over 50"}, "electron_density_of_states_mass_mₑ": 15, "effective_density_of_conduction_states_at_300_K_per_cm3": 1.5e+21, "distance_to_the_next_conduction_band_of_its_spin_eV": 0.15, "hole_mass_mₑ": 17, "hole_masses_by_direction_mₑ": {"at 3° from [011]": 10, "at 24° from [11−1]": 19, "at 26° from the normal to the bc plane": 35}, "hole_density_of_states_mass_mₑ": 12, "effective_density_of_valence_states_at_300_K_per_cm3": 1.1e+21, "distance_to_the_next_valence_band_of_its_spin_eV": 0.0}, "structure": {"cell": {"a": 6.645, "b": 5.94, "c": 9.122, "alpha": 66.72, "beta": 89.03, "gamma": 85.53}, "sites": [["K", "1a", 0, 0, 0], ["Ba", "2i", 0.4863, 0.6135, 0.7151], ["Cr", "1g", 0, 0.5, 0.5], ["Cl", "2i", 0.0122, 0.4114, 0.27], ["Cl", "2i", 0.2449, 0.7789, 0.3855], ["Cl", "2i", 0.2595, 0.1844, 0.6256], ["Cl", "2i", 0.6216, 0.7614, 0.9713]], "relaxed_in": "r²SCAN+U+rVV10 (U = 1 eV on Cr)", "starting_structure": "a calculated one from the Alexandria database"}, "ground_state": {"method": "r²SCAN+U+rVV10", "program": "dft", "energy_above_hull_meV_per_atom": 62, "magnetic_order": "antiferromagnetic"}, "notes_on_the_results": {"notes": ["Electrons: 34.3 mₑ at 17° from [1−11], 88 at 4° from [11−1] and 170 at 16° from b, with a harmonic mean of 65. Their density-of-states mass, with all bands and valleys, is 15.0 mₑ. At the edge's own wavevector, the next band of its spin lies 0.21 eV higher. Among the states within 0.1 eV of the edge, that vertical distance falls to about 0.15 eV.", "The magnetic cell is twice as large as the crystal's primitive cell. That folds the bands, so the next band can be the same one, brought from another wavevector.", "The remaining notes are on the crystal's structure and ground state.", "The crystal's relaxation moved far from the starting structure."], "on_the_method": {"known_error": "We have no test on magnets or on bands as narrow as its electrons' and holes', whose masses depend strongly on the functional and the U, and whose real carriers often hop as small polarons."}}, "run_times": {"this_property": ["r²SCAN+U+rVV10 single point with band energies, 4 runs (24 atoms, 72 k-points, spin-polarised): from 90 s (bands at 50 k-points) to 3.8 min (bands at 320 k-points) on 16 vCPUs (Intel Xeon), summing to 11 min.", "BoltzTraP2, band interpolation and Boltzmann transport (24 atoms, 12 bands, 182 irreducible k-points): 4 s on 4 vCPUs (AMD EPYC).", "Together these used 2.9 vCPU-hours."]}}